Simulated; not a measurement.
{"formula": "C7H10NO5P", "space_group": "P-1", "property": "effective masses", "method": {"name": "r²SCAN+rVV10 without spin–orbit coupling or phonons, as the bare bands' conductivity masses, averaged over each edge's carriers at 300 K", "program": "The DFT code and BoltzTraP2 26.3.1"}, "notes": ["A carrier's mass is the harmonic mean over directions.", "The distance to the next band is the least at one k-point, among the states within 0.1 eV of the edge.", "Values are capped at 50 mₑ. A heavier mass is only rough, and the interpolation's noise can make it far too light.", "Coordinates of k are in the reciprocal axes of the conventional cell.", "The remaining notes are on the crystal's structure and ground state.", "In a crystal of molecules, the gap in r²SCAN+rVV10 was typically 35 to 45% narrower than by G₀W₀ in our tests."], "values": {"electron_mass_mₑ": 3.5, "electron_masses_by_direction_mₑ": {"at 10° from a": 2.2, "at 12° from b": 3.3, "at 2° from the normal to the ab plane": 9.5}, "electron_density_of_states_mass_mₑ": 3.2, "effective_density_of_conduction_states_at_300_K_per_cm3": 1.4e+20, "conduction_bottom_at": "zone-boundary point k = (0, 0.5, 0.5)", "distance_to_the_next_conduction_band_eV": 0.16, "hole_mass_mₑ": 3.1, "hole_masses_by_direction_mₑ": {"at 5° from a": 1.2, "at 6° from b": 11, "at 2° from the normal to the ab plane": "over 50"}, "hole_density_of_states_mass_mₑ": 4.8, "effective_density_of_valence_states_at_300_K_per_cm3": 2.6e+20, "valence_top_at": "zone-boundary point k = (0.5, 0, 0.5)", "distance_to_the_next_valence_band_eV": 0.13}, "structure": {"cell": {"a": 4.771, "b": 9.423, "c": 9.856, "alpha": 77.64, "beta": 76.79, "gamma": 88.65}, "sites": [["C", "2i", -0.0202, 0.1857, 0.0469], ["C", "2i", 0.1088, 0.5966, 0.1146], ["C", "2i", 0.1323, 0.3792, 0.7849], ["C", "2i", 0.1841, 0.6928, 0.983], ["C", "2i", 0.2217, 0.1627, 0.9463], ["C", "2i", 0.3044, 0.2591, 0.8146], ["C", "2i", 0.4244, 0.7615, 0.2875], ["H", "2i", 0.0248, 0.5494, 0.636], ["H", "2i", 0.0814, 0.8905, 0.8517], ["H", "2i", 0.1149, 0.8865, 0.3282], ["H", "2i", 0.1867, 0.1487, 0.3192], ["H", "2i", 0.238, 0.5031, 0.1415], ["H", "2i", 0.23, 0.427, 0.5634], ["H", "2i", 0.3719, 0.6738, 0.904], ["H", "2i", 0.3828, 0.543, 0.6324], ["H", "2i", 0.299, 0.9425, 0.6027], ["H", "2i", 0.3512, 0.069, 0.9696], ["P", "2i", 0.3155, 0.1934, 0.4176], ["O", "2i", 0.1899, 0.1032, 0.5656], ["O", "2i", 0.3016, 0.8874, 0.2542], ["O", "2i", 0.2913, 0.3566, 0.3973], ["O", "2i", 0.3184, 0.6672, 0.3915], ["O", "2i", 0.3552, 0.8382, 0.6302], ["N", "2i", 0.1956, 0.4805, 0.6476]], "relaxed_in": "r²SCAN+rVV10", "starting_structure": "a measured one from the Crystallography Open Database"}, "ground_state": {"method": "r²SCAN+rVV10", "program": "dft", "energy_above_hull_meV_per_atom": 163, "magnetic_order": "none"}, "notes_on_the_results": {"notes": ["Holes, whose edge lies at the zone-boundary point k = (0.5, 0, 0.5): 1.16 mₑ at 5° from a, 10.8 at 6° from b and 210 at 2° from the normal to the ab plane, with a harmonic mean of 3.14. Their density-of-states mass, with all bands and valleys, is 4.78 mₑ. At the edge's own wavevector, the next band lies 0.27 eV lower. Among the states within 0.1 eV of the edge, that vertical distance falls to about 0.13 eV."], "on_the_method": {"known_error": "We have no test on crystals of molecules or on bands as narrow as its electrons' and holes', whose masses depend strongly on the functional, and whose real carriers often hop as small polarons."}}, "run_times": {"this_property": ["r²SCAN+rVV10 single point with band energies, 5 runs (48 atoms, 24 k-points): from 12 s (bands at 74 k-points) to 34 s (bands at 295 k-points) on 16 vCPUs (AMD EPYC), summing to 2.1 min.", "BoltzTraP2, band interpolation and Boltzmann transport (48 atoms, 8 bands, 592 irreducible k-points): 7 s on 4 vCPUs (AMD EPYC).", "Together these used 34 vCPU-minutes."]}}